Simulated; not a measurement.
{"property": "core-level binding energies and their shifts (XPS)", "surface": "Si(100)-(2×1), with one NH₂ and one H on each dimer, and every NH₂ on the same side of the row", "species": "SiHCl3 (trichlorosilane), adsorbed whole. Its Si is bonded to 1 N of the surface. It accepts 1 hydrogen bond.", "structure_from": "r²SCAN+rVV10 in our DFT code relaxed it, after a search with a learned potential. It's the lowest structure found in which the adsorbate stays whole, and its reactions, which may lead lower, weren't searched for. In that functional it lies at -0.46 eV from the clean slab and the free adsorbate.", "series": ["Core levels after adsorption of the chlorosilanes on Si(100)-(2×1), with one NH₂ and one H on each dimer, and every NH₂ on the same side of the row, changing the number of Cl", "Core levels after adsorption of SiHCl3 on Si(100), changing how the surface is ended"], "slab": "The slab was cut from the bulk crystal, with 7 atomic layers and an H-capped back. The lowest 2 layers and their H are held. The top's arrangement is the lowest in DFT of several that annealing with the learned potential PET-MAD-S proposed. Here its cell has 57 Si, 29 H, 4 N and 3 Cl in all, on 1.18 nm², which makes 0.85 of the added species per nm².", "definition": "A binding energy is the energy that takes one electron out of that atom's core shell, with the other electrons relaxed and the nuclei held, as in the main line of an X-ray photoelectron spectrum (XPS). It counts from the clean face's vacuum level, with the substrate's own lines held where they are on the clean face, as spectra are aligned in practice. A measured spectrum counts from the sample's Fermi level, and so lies several eV lower, so it's the distances between the lines here, the substrate's included, that compare with one. A shift is this line less the other, so that a positive one is a higher binding energy. Its initial-state part is the change in the depth of the shell's Kohn–Sham level without a hole, and its final-state part is the rest, which is negative where the hole is better screened. Satellites, multiplets and vibrations are left out.", "method": "Plane-wave PAW DFT in VASP 6.6.1, in r²SCAN, HSE06 and PBEsol, all on that one structure, with a cutoff of 450 eV, real-space projectors, Gaussian smearing of 0.05 eV, a shifted 2×2 mesh, and the Coulomb kernel cut off across the vacuum. The PAW files are Si_GW, H, N_GW and Cl_GW. Each energy is the difference of two self-consistent total energies, with and without the hole (ΔSCF). The hole is spherical and has no spin, and the rest of the core is frozen. The runs have no spin. The electron leaves the slab. Our own classical correction turns the thin slab, with a hole in every cell, into a thick solid with one hole. It treats the hole as a charge in a layered dielectric (after Komsa and Pasquarello, Phys. Rev. Lett. 110, 095505, 2013), whose permittivity is the slab's own answer to a field in r²SCAN. With a hole the bands' fillings are held, with few or no empty bands, so VASP's warnings of too few bands and of their order are expected. The energy is minimised until a step gains under 3 meV, or for at most 16 steps (twice, if those still gain over 30), in PBEsol from the ground state's orbitals, and then in each other functional from the last one's. That aims at the state which grows out of the ground state, though where the hole pulls an empty level down, electrons can drift into it. HSE06 took one point of that mesh, plus r²SCAN's change from there to the whole mesh. Charges are Bader's, from critic2, and count the hole's own. They're only a rough guide to a shift, since a hole makes its atom's basin swell, and the border between two atoms of one element moves easily. So a species' gain of Bader electrons overstates what the hole draws from the slab, most of all where its atom is bonded to the surface. A bond here is a distance within about 0.4 Å of the sum of two covalent radii.", "scale": "The calculation gives only differences, so each functional is made to match one measured line of each element, which no shift depends on: Si 2p3/2 at 107.1 eV in SiH4 gas (our estimate from the 107.3 eV that Ozaki et al., 2016 give for Si 2p, which we take for the doublet's centre); Cl 2p3/2 at 207.39 eV in HCl gas (as given by Beach, 1985); N 1s at 405.52 eV in NH3 gas (as given by Jana and Herbert, 2023).", "known_errors": "Our lab check was on bare and ended faces of Si, Ge, diamond and SiC, small organic molecules on Si and Ge, and bare III–V faces. r²SCAN missed 31 measured shifts between two lines of one element in one sample by 0.12 eV on average, or 25% of their mean size (HSE06 by 0.12 eV and PBEsol by 0.14 eV), and by 0.6 at most, and had the right sign in 24 of the 25 of 0.2 eV or more. It missed 6 distances between lines of unlike elements by 0.17 eV on average, or 0.06% (HSE06 by 0.16 eV and PBEsol by 0.24 eV), and by 0.3 at most. In a change of those from one species or surface to another it missed by 0.23 eV, or 25% of the changes' mean size. That met our own marks. It had no case like this one, with such a species on this sort of substrate, so these values' errors may be larger. On the molecules by which we chose the PAW files, r²SCAN's shifts differed on average from those of all-electron PySCF, whose whole core relaxes, by 0.18 eV for Si (7%; 6 molecules; 0.11 eV in the final-state part alone), 0.09 eV for Cl (3%; 7 molecules; 0.03 eV in the final-state part alone) and 0.04 eV for N (1%; 8 molecules; 0.02 eV in the final-state part alone). In tests on a few insulators and semiconductors, a line moved by 0.03 eV on average and 0.16 at most with the holes twice as far apart, at the same coverage (21 holes, in PBEsol); by 0.03 eV on average and 0.10 at most with a thicker slab (9 holes, in PBEsol); by 0.01 eV on average and 0.08 at most with a finer k-mesh (15 holes, in PBEsol); by 0.03 eV on average and 0.13 at most with a cutoff of 600 eV and exact projectors (9 holes, in r²SCAN). No shift of a surface species from a free molecule was checked against measurements, and such a one also has the error of the face's vacuum level. The lines are for this coverage, and include the field of the species in the other cells. In three PBEsol tests outside metals, a quarter of the coverage moved a line by 0.14 to 0.37 eV, or 14 to 27% of the species' change to the vacuum level. A line also depends on its structure: bonds 0.02 Å shorter moved one molecule's Hf 4f by 0.22 eV.", "substrate": {"about": "Its own lines are of a hole on one atom near the clean slab's middle, which is only 6 Å under its outermost atoms, moved by their initial-state shifts to the mean of that element's atoms there.", "binding_energy_eV": {"Si 2p3/2": {"r²SCAN": 103.25, "HSE06": 103.36, "PBEsol": 103.39}}, "standard_deviation_of_those_atoms'_levels_in_r²SCAN_eV": {"Si": 0.16}, "electronic_permittivity_in_the_slab's_middle_in_r²SCAN": 11.4, "change_of_the_vacuum_level_from_the_clean_face's_in_r²SCAN_eV": 1.07}, "lines": [{"line": "Si 2p3/2", "atom": "Si1", "which_is": "Si in SiHCl3, bonded to H and 3 Cl, and to N of the surface", "atoms_like_it_with_itself": 1, "bond_lengths_ang": {"H": [1.48], "Cl": [2.07, 2.09, 2.16], "surface N": [2.06]}, "height_over_the_clean_face's_outermost_heavy_atom_ang": 1.3, "binding_energy_eV": {"r²SCAN": 106.68, "HSE06": 106.78, "PBEsol": 106.46}, "shifts": [{"from": "the substrate's own line", "eV": {"r²SCAN": 3.43, "HSE06": 3.43, "PBEsol": 3.07}, "initial-state_part_in_r²SCAN_eV": 2.08, "final-state_part_in_r²SCAN_eV": 1.35}, {"from": "free SiHCl3's Si bonded to H and 3 Cl", "eV": {"r²SCAN": -2.86, "HSE06": -2.82, "PBEsol": -2.93}, "initial-state_part_in_r²SCAN_eV": -1.07, "final-state_part_in_r²SCAN_eV": -1.79}], "in_r²SCAN": {"bader_charge_without_and_with_the_hole_e": [2.82, 2.09], "species'_gain_of_bader_electrons_with_the_hole": 0.35, "correction_for_the_hole's_images_already_included_eV": 3.07}}, {"line": "Cl 2p3/2", "atom": "Cl2", "which_is": "Cl in SiHCl3, bonded to Si", "atoms_like_it_with_itself": 1, "bond_lengths_ang": {"Si": [2.16]}, "hydrogen_bonds": ["accepted from N, 2.49 Å from the H"], "height_over_the_clean_face's_outermost_heavy_atom_ang": 2.6, "binding_energy_eV": {"r²SCAN": 202.85, "HSE06": 202.83, "PBEsol": 202.86}, "shifts": [{"from": "free SiHCl3's Cl bonded to Si", "eV": {"r²SCAN": -3.76, "HSE06": -3.77, "PBEsol": -3.73}, "initial-state_part_in_r²SCAN_eV": -2.22, "final-state_part_in_r²SCAN_eV": -1.54}], "in_r²SCAN": {"bader_charge_without_and_with_the_hole_e": [-0.76, 0.01], "species'_gain_of_bader_electrons_with_the_hole": 0.13, "correction_for_the_hole's_images_already_included_eV": 3.27}}, {"line": "Cl 2p3/2", "atom": "Cl3", "which_is": "Cl in SiHCl3, bonded to Si", "atoms_like_it_with_itself": 2, "bond_lengths_ang": {"Si": [2.07]}, "height_over_the_clean_face's_outermost_heavy_atom_ang": 2.3, "binding_energy_eV": {"r²SCAN": 203.81, "HSE06": 203.81, "PBEsol": 203.77}, "shifts": [{"from": "free SiHCl3's Cl bonded to Si", "eV": {"r²SCAN": -2.79, "HSE06": -2.79, "PBEsol": -2.82}, "initial-state_part_in_r²SCAN_eV": -1.32, "final-state_part_in_r²SCAN_eV": -1.47}], "in_r²SCAN": {"bader_charge_without_and_with_the_hole_e": [-0.75, 0.02], "species'_gain_of_bader_electrons_with_the_hole": 0.14, "correction_for_the_hole's_images_already_included_eV": 3.2}}, {"line": "N 1s", "atom": "N4", "which_is": "surface N bonded to 2 H and Si, and to Si of the species", "atoms_like_it_with_itself": 1, "bond_lengths_ang": {"H": [1.02, 1.03], "Si": [1.83], "species Si": [2.06]}, "hydrogen_bonds": ["donated to N, 2.29 Å from the H"], "height_over_the_clean_face's_outermost_heavy_atom_ang": -0.1, "binding_energy_eV": {"r²SCAN": 403.31, "HSE06": 403.37, "PBEsol": 403.26}, "in_r²SCAN": {"bader_charge_without_and_with_the_hole_e": [-1.69, -1.47], "correction_for_the_hole's_images_already_included_eV": 2.82}}], "agreement_of_the_functionals": {"shifts_whose_sign_they_agree_on": 4, "shifts_whose_sign_they_disagree_on": 0, "their_mean_span": "0.13 eV, or 4% of the shifts' mean size"}, "clean_face's_top_atoms'_binding_energies_in_r²SCAN_eV": ["N bonded to 2 H and Si, 0.0 Å deep: 402.50", "Si bonded to N and 3 Si, 1.7 Å deep: 103.94", "Si bonded to H and 3 Si, 1.7 Å deep: 103.53", "Si bonded to 4 Si, 2.9 Å deep: 103.11"], "structure": {"about": "In Å, with z along the outward normal. The atoms with lines are numbered, and the rest of the species and the slab's nearest atoms follow.", "cell_ang": [[10.872, 0.0, 0.0], [0.0, 10.872, 0.0], [0.0, 0.0, 24.0]], "atoms": ["Si1 0.00 0.00 0.00", "Cl2 1.67 0.42 1.31", "Cl3 -0.56 -1.77 0.93", "N4 -1.47 -0.35 -1.39", "H 0.91 -0.04 -1.17", "Cl -1.05 1.74 0.50", "H -2.08 0.47 -1.41", "H -2.08 -1.13 -1.11", "Si -0.83 -0.68 -3.07", "H 1.93 2.09 -0.53", "H 1.24 -2.74 -1.60", "N 1.83 2.73 -1.30", "Si 0.91 -2.36 -3.00", "Si 1.98 2.14 -2.92", "H 1.07 3.37 -1.10", "H 4.03 0.01 -1.58", "N -3.67 -2.77 -1.33", "Si 0.14 1.19 -4.14", "Si 3.64 0.39 -2.98", "Si -2.60 -1.59 -4.30", "H -4.49 -2.21 -1.11"]}, "run_times": ["the ground state of a slab in VASP, in PBEsol and then r²SCAN, with its answer to a field (93 atoms): 417 s on 16 vCPUs (Intel Xeon).", "the ground state of a slab in VASP, in PBEsol and then r²SCAN and then HSE06 (93 atoms): 789 s on 16 vCPUs (AMD EPYC).", "a core hole of a slab in VASP, in PBEsol and then r²SCAN, 4 runs (93 atoms): 252 to 338 s each on 16 vCPUs (AMD EPYC).", "a core hole of a slab in VASP, in PBEsol and then r²SCAN and then HSE06, 4 runs (93 atoms): 269 to 322 s each on 16 vCPUs (AMD EPYC, Intel Xeon)."]}